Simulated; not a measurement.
{"material": "amorphous Sn₁₃Sb₆Ge₅Se₇₆", "nominal_atomic_percent": {"Ge": 5.0, "Sb": 6.0, "Se": 76.0, "Sn": 13.0}, "how_its_cells_were_made": "A learned potential (a NEP) cooled 6 melts of about 100 atoms (starting temperature 1200 K) at 0.7 K/ps, under 0.3 GPa, and another, PET-MAD, annealed them. VASP, in r²SCAN+rVV10 without spin, then relaxed each glass's atoms and volume at 0 K. The melts were cooled under a load, which was chosen to bring six trial glasses near their measured densities. So fast a quench leaves more disorder than a real glass has, and the composition may really crystallise or unmix.", "cell": "Number 3 of 6. One cell's values scatter about the glass's.", "atoms_in_the_cell": {"Ge": 5, "Sb": 6, "Se": 76, "Sn": 13}, "structure": {"method": "A learned potential's quench, last relaxed in r²SCAN+rVV10 by our DFT code.", "cubic_cell_side_angstrom": 14.412, "positions_angstrom": {"Ge": [[10.23, 2.64, 13.82], [0.81, 5.23, 6.64], [0.19, 10.35, 3.59], [13.56, 7.75, 12.31], [0.97, 11.55, 6.3]], "Sb": [[12.96, 6.66, 8.79], [5.47, 6.67, 3.06], [10.65, 0.91, 2.63], [7.2, 7.24, 7.65], [14.23, 4.7, 13.69], [3.32, 1.45, 12.16]], "Se": [[8.33, 10.94, 4.77], [5.68, 14.17, 11.52], [6.2, 5.62, 0.36], [14.26, 13.02, 12.48], [10.39, 13.02, 11.41], [6.31, 1.48, 4.07], [11.47, 13.61, 0.83], [2.93, 4.25, 3.59], [6.52, 13.77, 7.81], [1.51, 10.27, 12.59], [14.05, 7.27, 6.46], [1.57, 3.73, 11.93], [9.49, 13.02, 5.11], [4.18, 8.13, 7.15], [14.09, 4.72, 3.65], [9.07, 4.55, 13.13], [10.73, 6.62, 1.34], [11.84, 4.55, 4.42], [7.33, 8.44, 2.44], [3.44, 13.97, 6.68], [3.15, 7.69, 10.44], [3.37, 1.66, 9.51], [11.97, 2.17, 12.26], [3.05, 5.05, 5.79], [0.94, 7.06, 13.71], [0.21, 11.99, 1.86], [8.66, 1.39, 10.5], [3.51, 13.09, 13.89], [4.72, 12.24, 10.55], [7.71, 3.23, 3.31], [10.62, 12.05, 8.08], [1.46, 11.13, 8.57], [5.25, 11.91, 4.62], [9.22, 12.07, 13.16], [12.72, 0.8, 4.22], [3.65, 13.08, 3.38], [8.51, 1.07, 14.37], [7.13, 12.57, 1.35], [1.39, 5.18, 8.99], [7.25, 9.68, 8.5], [5.71, 8.29, 5.26], [3.87, 9.41, 1.41], [7.4, 6.65, 10.44], [3.61, 9.56, 11.69], [10.21, 9.61, 4.5], [5.73, 3.1, 11.87], [0.73, 1.51, 0.65], [9.11, 7.83, 11.55], [12.5, 0.65, 9.13], [12.29, 9.53, 13.27], [6.54, 3.7, 8.33], [11.31, 3.16, 1.45], [11.45, 11.31, 10.15], [3.92, 5.88, 14.28], [4.68, 2.04, 0.97], [7.1, 5.17, 4.49], [7.81, 8.82, 13.22], [13.98, 3.2, 6.8], [4.92, 10.14, 8.08], [10.83, 6.54, 3.71], [10.52, 4.47, 9.34], [2.21, 10.17, 4.8], [12.4, 5.69, 12.12], [0.18, 3.11, 9.14], [10.99, 10.71, 2.49], [1.19, 13.9, 5.96], [13.97, 8.65, 10.17], [9.7, 2.11, 6.2], [9.7, 7.25, 6.82], [2.45, 1.97, 3.94], [13.22, 11.02, 5.43], [12.38, 13.49, 7.39], [1.09, 0.03, 11.05], [7.33, 10.92, 12.31], [14.26, 8.23, 2.62], [10.95, 8.32, 8.51]], "Sn": [[12.13, 8.76, 1.29], [4.99, 13.96, 1.37], [6.81, 3.06, 14.24], [2.79, 13.33, 9.13], [7.82, 0.41, 5.9], [8.18, 4.08, 10.43], [10.38, 2.04, 8.66], [5.9, 10.59, 2.49], [3.83, 5.37, 11.63], [0.04, 2.2, 3.03], [13.14, 0.49, 13.83], [6.11, 1.39, 9.42], [2.24, 11.16, 0.52]]}}, "density": {"method": "The volume that VASP's r²SCAN+rVV10 gave after the learned potential's quench.", "known_error": "It was about 4% under the measured density in 32 chalcogenide glasses and films.", "g_per_cm3": 4.79}, "thermal_conductivity": {"method": "Calculated by the harmonic theory of Allen and Feldman, in r²SCAN+rVV10 without spin, by our plane-wave PAW DFT code. That relaxed the cell's atoms again at its volume, to 0.003 eV/Å, and found its force constants by perturbation theory, at 300 eV and Γ. They were interpolated to 4×4×4 wavevectors. The long-ranged forces of the Born charges are left out in this cell, and the levels there are smeared by 0.05 eV. A mode's diffusivity sums its couplings to the others by the heat flux, and we gave that sum's delta function a Gaussian's standard deviation of 0.35 meV, which is four spacings of the lower half of the modes. The modes have Bose–Einstein statistics, and the structure is frozen at every temperature. Anharmonicity, the long free paths of sound waves, any electrons' heat and a film's interfaces are left out.", "known_error": "It usually reads low, and it failed its check on changes. For about 35 chalcogenide glasses and films at room temperature, it gave a median of about 0.75 of the measured value, and 0.6 to 1.15 for eight in ten. Most bulk selenides read about 0.7, as did Ge₂Sb₂Te₅, the best-measured film, while one laboratory's films and two Te-rich glasses mostly read high. It followed the changes among bulk Ge–Ga–Se glasses, but among like tellurides it did worse than assuming none. Other temperatures are unchecked, and many such glasses soften or crystallise below 600 K.", "at_300_k_w_per_m_k": 0.146, "along_x_y_and_z_at_300_k_w_per_m_k": [0.124, 0.15, 0.163], "by_temperature_w_per_m_k": {"100 K": 0.135, "150 K": 0.141, "200 K": 0.144, "250 K": 0.145, "300 K": 0.146, "400 K": 0.146, "500 K": 0.147, "600 K": 0.147}, "notes_on_the_results": {"cautions": ["Its response to a field was very uneven, or off by over 10% by the program's estimate, so it was run again without the field."]}}, "run_times": ["r²SCAN+rVV10 relaxation, perturbation theory with a field and Allen–Feldman sums in our DFT code (100 atoms): 1,061 s on 16 vCPUs (AMD EPYC).", "r²SCAN+rVV10 relaxation, perturbation theory and Allen–Feldman sums in our DFT code (100 atoms): 927 s on 16 vCPUs (AMD EPYC)."]}